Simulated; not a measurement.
{"formula": "Sc3Cu2Al7", "space_group": "R-3m", "property": "Bader charges", "method": {"name": "r²SCAN, with Bader's analysis of the density", "program": "our DFT code", "known_error": "In our tests on over 100 crystals, our DFT code's and VASP's mean charges of an element differed by 0.01 e in the median, and by about 0.3 e at most, in perchlorates, where our DFT code's match a calculation with all the electrons."}, "notes": ["Sites are numbered by element in the order of the structure's list, and are given only where an element's atoms differ by 0.05 e or more.", "A Bader charge is not an oxidation state: in a salt it's usually smaller, and in an alloy it also counts how the atoms share the space.", "Our own script averages the atoms' charges, and gives any maximum of the density on a bond between two like atoms of a non-metal or metalloid to those atoms.", "Electrons between the atoms, as in an electride, count as an atom's unless the density has a maximum there."], "values": {"mean_charges_e": {"Sc": 1.43, "Cu": -2.12, "Al": 0.0}, "charges_of_unlike_sites_e": {"Sc1": 1.53, "Sc2": 1.37, "Al1": -0.33, "Al2": 0.05}, "mean_basin_volumes_Å3": {"Sc": 12.7, "Cu": 22.7, "Al": 16.8}}, "structure": {"cell": {"a": 5.309, "c": 24.702}, "sites": [["Sc", "3a", 0, 0, 0], ["Sc", "6c", 0, 0, 0.143], ["Cu", "6c", 0, 0, 0.3348], ["Al", "3b", 0, 0, 0.5], ["Al", "18h", 0.1638, 0.8362, 0.2535]], "relaxed_in": "r²SCAN", "starting_structure": "a calculated one from the Alexandria database"}, "ground_state": {"method": "r²SCAN", "program": "our DFT code", "energy_above_hull_meV_per_atom": 16, "magnetic_order": "none"}, "run_times": {"this_property": ["Our DFT code, r²SCAN single point with Bader charges (12 atoms, 500 k-points): 55 s on 4 vCPUs (AMD EPYC)."]}}